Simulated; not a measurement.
{"material": "amorphous SiO₂/largely crystalline HfO₂ with an oxide layer of 50% Be and 50% Ge", "family": "dipole layers between amorphous silica and largely crystalline hafnia", "design": {"dopant": "Be", "codopant": "Ge", "share": 50}, "added_cations_1e14_per_cm2": {"Be": 3.63, "Ge": 3.63}, "method": "Learned potentials made this structure. NEP89 quenched the two films, and PET-MAD relaxed them, and then, with every mass set to 25 u, melted the middle of the stack at 5000 K, held it at 3200 K for 4.5 ps, cooled it to 1400 K in 9 ps and then to 100 K, and relaxed it. r²SCAN at 500 eV (PAW, Γ point, dipole correction) then relaxed it for up to 12 steps, towards 0.12 eV/Å. Atoms tagged 0 stayed where the potentials put them, and those tagged 2 moved as one body. The undoped stacks' and crystalline oxides' values were calculated beforehand in the DFT code, with the same PAW files. A threshold shift is the vacuum step of a blank, which is the same stack with a layer of HfO₂, less this stack's.", "check_against_measurements": "This method missed its check: for six elements, differences between mean shifts were 0.32 V off, where 0.25 was allowed and predicting no change gives 0.44. That supports a large change's direction, and not its size. The other quantities are unchecked. No measured shift was compared for Be. No measured shift was compared for Ge.", "limits": "There is no silicon channel, gate metal or fixed charge, and the layer was put at the interface by hand. The potentials have no explicit long-range electrostatics. PET-MAD's energies favour large dipoles more than r²SCAN's do, so it probably exaggerates differences between layers. The slab's free faces can set its gap. The melt's height is fixed by an assumed volume for each oxide, which the added thickness mostly repeats.", "note": "This is one small glass. Its step scatters from glass to glass by 0.6 to 1.2 V, depending on the layer, so only the mean of many is a prediction. A state's shares are as the DFT code divides it among the atoms, and another division would give other shares.", "zero_of_the_shifts": "The blank only adds HfO₂ to HfO₂, which should shift nothing, yet its vacuum step lies 0.26 ± 0.05 V from that of the stack with no layer, for an unknown cause. So the zero of these shifts is unsure by about that much, and those from the blank were mostly more negative than the measured ones.", "threshold_shift_of_all_cells_V": {"mean": 0.158, "standard_error": 0.072, "cells": 126, "mean_from_the_stack_with_no_layer": 0.423}, "r2SCAN": {"vacuum_step_hafnia_less_silica_eV": -1.825, "slab_gap_eV": 3.913, "highest_filled_state_shares": {"O": 0.95, "Si": 0.04, "Hf": 0.0, "Ge": 0.0, "Be": 0.01}, "lowest_empty_state_shares": {"O": 0.43, "Si": 0.0, "Hf": 0.53, "Ge": 0.04, "Be": 0.0}, "threshold_shift_V": -0.033, "largest_force_left_eV_per_angstrom": 0.064, "dopants": {"Be": {"effective_coordination_number": 3.26, "oxygen_bond_angstrom": 1.588, "share_of_its_oxygens_on_Si": 0.58, "share_of_its_oxygens_on_Hf": 0.5}, "Ge": {"effective_coordination_number": 3.96, "oxygen_bond_angstrom": 1.748, "share_of_its_oxygens_on_Si": 0.27, "share_of_its_oxygens_on_Hf": 0.73}}, "Si_O_Si_bridges": 40, "oxygens_on_one_Si": 16, "O_O_bonds": 0}, "structure_from_the_learned_potentials": {"cell_angstrom": [10.5, 10.5, 28.0], "elements": "O O Si O Si O O O O O Si Si O O O O O O O Si O O Si O O O O O Si O O O O Si O Si O Si O O Si O O O Si O O O Si O Si Si Si Si Si O O O O O O O O O Si Si Si Si O Si O Si Hf O O O Hf Hf O O O O O O Hf Hf O O O O O O O O O O O O O O O Hf Hf O O Hf Hf O O Hf Hf O O O Hf O O Hf Hf Hf O Hf O O O O O Hf O O Hf Hf O Hf O O O O Hf Hf O O Hf Hf O Ge O O O O Be Be O O Be Ge Ge Ge O O O Be O O", "tags": "00010011011110000011101100110101000001010110010010111111110011111000000011221221212122212111122122222211211112222122112211212112221121111212111211111111111111111111", "positions_angstrom": [[3.497, 2.172, 6.18], [4.709, 10.22, 8.507], [0.591, 2.062, 8.542], [7.57, 2.643, 9.156], [2.102, 1.363, 6.19], [1.678, 7.81, 5.082], [0.868, 1.791, 10.131], [3.181, 2.766, 10.455], [9.574, 1.588, 8.198], [8.569, 0.625, 10.536], [7.04, 4.061, 9.65], [9.403, 5.274, 11.447], [5.661, 3.69, 10.502], [1.025, 2.388, 5.524], [9.637, 4.157, 6.273], [4.038, 8.484, 5.734], [7.383, 0.137, 8.149], [5.687, 0.768, 6.34], [1.914, 3.087, 14.946], [4.33, 3.368, 9.539], [9.942, 6.346, 10.355], [10.448, 8.305, 8.815], [4.622, 10.421, 10.127], [8.001, 4.756, 10.717], [1.365, 6.654, 7.462], [8.922, 6.267, 7.893], [7.698, 7.699, 9.793], [2.393, 7.351, 9.666], [2.509, 8.99, 5.84], [8.066, 4.358, 14.419], [2.26, 10.498, 5.315], [3.032, 0.131, 10.628], [4.19, 7.248, 8.111], [8.236, 1.189, 9.017], [9.948, 6.637, 5.547], [6.011, 10.142, 7.481], [7.526, 5.428, 5.853], [3.801, 6.467, 9.43], [5.747, 3.474, 6.255], [5.719, 9.825, 13.668], [4.978, 2.168, 6.794], [6.66, 7.657, 12.277], [4.947, 2.673, 12.965], [4.911, 2.234, 8.437], [9.001, 5.64, 6.402], [5.129, 6.616, 10.394], [5.216, 6.1, 6.215], [1.629, 1.094, 7.738], [8.027, 3.226, 15.566], [0.963, 3.523, 7.902], [4.383, 6.187, 15.012], [9.207, 7.211, 9.208], [6.064, 8.244, 13.664], [2.279, 1.542, 10.973], [6.286, 7.755, 10.708], [3.742, 4.844, 9.108], [0.913, 0.894, 15.142], [1.718, 1.829, 12.492], [6.573, 4.87, 8.308], [2.074, 9.091, 7.393], [9.121, 6.465, 16.025], [5.369, 1.174, 10.693], [9.579, 2.65, 15.634], [8.616, 10.186, 13.262], [8.44, 0.877, 12.15], [6.244, 4.941, 6.7], [4.938, 7.596, 6.742], [1.471, 7.997, 8.388], [6.199, 8.6, 7.015], [1.042, 6.544, 5.864], [1.518, 5.007, 5.58], [0.704, 3.779, 6.299], [9.754, 9.954, 18.458], [9.637, 1.794, 12.817], [6.398, 6.474, 21.103], [9.898, 3.951, 20.913], [0.952, 2.569, 16.753], [8.148, 5.359, 21.395], [8.143, 9.238, 22.849], [6.311, 8.976, 17.515], [6.398, 3.95, 20.911], [8.446, 4.951, 19.234], [2.897, 6.474, 21.104], [8.028, 10.492, 19.218], [4.647, 5.36, 21.395], [1.146, 0.112, 21.381], [8.151, 6.799, 22.915], [7.658, 2.45, 18.894], [9.897, 1.231, 21.095], [5.14, 2.563, 18.68], [2.537, 4.112, 17.328], [1.151, 10.116, 19.201], [4.458, 4.989, 19.098], [4.645, 9.239, 22.853], [4.648, 6.798, 22.918], [1.254, 5.618, 19.26], [6.395, 9.202, 20.899], [4.646, 3.985, 22.864], [9.898, 6.477, 21.093], [4.645, 1.543, 22.91], [9.898, 9.205, 20.897], [6.398, 7.949, 22.485], [2.766, 6.057, 17.698], [3.56, 1.037, 14.596], [2.897, 9.2, 20.899], [7.967, 8.081, 16.58], [10.166, 6.147, 18.082], [4.61, 0.053, 19.232], [10.039, 1.363, 17.804], [1.146, 5.359, 21.394], [9.898, 7.947, 22.48], [1.148, 3.986, 22.866], [1.147, 1.543, 22.912], [4.584, 6.635, 16.606], [2.897, 7.948, 22.486], [2.896, 1.226, 21.093], [10.412, 4.08, 11.756], [5.71, 1.21, 14.127], [9.897, 2.693, 22.493], [6.397, 2.692, 22.491], [7.125, 7.887, 14.833], [9.618, 3.048, 19.066], [8.146, 3.985, 22.867], [7.136, 3.789, 16.775], [2.896, 3.95, 20.91], [5.432, 0.909, 16.432], [0.39, 5.234, 14.552], [4.646, 0.11, 21.379], [1.142, 6.798, 22.915], [6.397, 1.226, 21.097], [6.291, 0.917, 18.39], [3.168, 3.158, 18.955], [8.147, 1.543, 22.913], [2.99, 9.499, 18.757], [3.282, 9.474, 16.793], [2.774, 5.918, 15.342], [3.91, 7.654, 18.79], [1.146, 9.238, 22.852], [9.46, 0.716, 14.82], [8.147, 0.113, 21.38], [1.215, 7.138, 17.286], [6.773, 6.41, 18.011], [6.525, 4.261, 18.62], [2.897, 2.692, 22.489], [1.193, 2.709, 19.088], [1.99, 4.71, 14.26], [3.018, 4.635, 12.904], [9.234, 7.959, 18.261], [9.026, 9.802, 16.365], [7.465, 1.754, 15.063], [2.05, 1.642, 14.151], [0.24, 2.659, 12.18], [10.227, 4.157, 17.492], [2.728, 1.505, 17.453], [4.399, 4.06, 13.374], [9.227, 5.654, 14.422], [3.678, 0.582, 16.276], [5.453, 7.512, 17.929], [9.062, 6.192, 12.774], [5.428, 9.112, 10.62], [5.056, 4.83, 14.546], [5.787, 2.271, 11.647], [7.036, 1.637, 12.45], [4.682, 7.454, 14.071]]}, "structure_after_r2SCAN": {"cell_angstrom": [10.5, 10.5, 28.0], "elements": "O O Si O Si O O O O O Si Si O O O O O O O Si O O Si O O O O O Si O O O O Si O Si O Si O O Si O O O Si O O O Si O Si Si Si Si Si O O O O O O O O O Si Si Si Si O Si O Si Hf O O O Hf Hf O O O O O O Hf Hf O O O O O O O O O O O O O O O Hf Hf O O Hf Hf O O Hf Hf O O O Hf O O Hf Hf Hf O Hf O O O O O Hf O O Hf Hf O Hf O O O O Hf Hf O O Hf Hf O Ge O O O O Be Be O O Be Ge Ge Ge O O O Be O O", "tags": "00010011011110000011101100110101000001010110010010111111110011111000000011221221212122212111122122222211211112222122112211212112221121111212111211111111111111111111", "positions_angstrom": [[3.497, 2.172, 6.18], [4.709, 10.22, 8.507], [0.591, 2.062, 8.542], [7.574, 2.633, 9.201], [2.102, 1.363, 6.19], [1.678, 7.81, 5.082], [0.864, 1.766, 10.126], [3.182, 2.714, 10.387], [9.574, 1.588, 8.198], [8.609, 0.532, 10.467], [7.031, 4.061, 9.646], [9.437, 5.232, 11.362], [5.652, 3.671, 10.488], [1.025, 2.388, 5.524], [9.637, 4.157, 6.273], [4.038, 8.484, 5.734], [7.383, 0.137, 8.149], [5.687, 0.768, 6.34], [2.069, 2.982, 14.759], [4.324, 3.369, 9.513], [9.983, 6.299, 10.28], [10.448, 8.305, 8.815], [4.635, 10.368, 10.121], [7.99, 4.774, 10.694], [1.365, 6.654, 7.462], [8.922, 6.267, 7.893], [7.716, 7.688, 9.737], [2.394, 7.346, 9.664], [2.509, 8.99, 5.84], [8.189, 4.188, 14.173], [2.26, 10.498, 5.315], [3.039, 0.062, 10.586], [4.19, 7.248, 8.111], [8.236, 1.189, 9.017], [9.948, 6.637, 5.547], [6.011, 10.142, 7.481], [7.526, 5.428, 5.853], [3.79, 6.456, 9.418], [5.747, 3.474, 6.255], [5.827, 9.763, 13.495], [4.978, 2.168, 6.794], [6.738, 7.565, 12.178], [5.024, 2.629, 12.89], [4.911, 2.234, 8.437], [9.001, 5.64, 6.402], [5.139, 6.565, 10.357], [5.216, 6.1, 6.215], [1.629, 1.094, 7.738], [8.161, 3.083, 15.349], [0.963, 3.523, 7.902], [4.453, 6.162, 14.782], [9.226, 7.207, 9.186], [6.108, 8.179, 13.529], [2.309, 1.479, 10.908], [6.307, 7.7, 10.636], [3.726, 4.834, 9.087], [1.033, 0.775, 14.989], [1.762, 1.769, 12.41], [6.573, 4.87, 8.308], [2.074, 9.091, 7.393], [9.184, 6.294, 15.858], [5.385, 1.108, 10.696], [9.712, 2.537, 15.419], [8.674, 10.077, 13.145], [8.5, 0.79, 12.068], [6.244, 4.941, 6.7], [4.938, 7.596, 6.742], [1.471, 7.997, 8.388], [6.199, 8.6, 7.015], [1.042, 6.544, 5.864], [1.518, 5.007, 5.58], [0.704, 3.779, 6.299], [9.869, 9.791, 18.217], [9.723, 1.679, 12.703], [6.52, 6.319, 20.836], [10.02, 3.796, 20.646], [1.086, 2.431, 16.534], [8.269, 5.203, 21.128], [8.265, 9.082, 22.582], [6.417, 8.876, 17.358], [6.519, 3.794, 20.644], [8.549, 4.814, 18.987], [3.019, 6.318, 20.838], [8.155, 10.35, 18.973], [4.768, 5.204, 21.128], [1.268, -0.044, 21.114], [8.272, 6.644, 22.648], [7.769, 2.302, 18.619], [10.018, 1.075, 20.828], [5.264, 2.417, 18.418], [2.661, 3.972, 17.103], [1.264, 9.959, 18.948], [4.577, 4.846, 18.849], [4.766, 9.083, 22.586], [4.769, 6.643, 22.651], [1.371, 5.472, 19.017], [6.516, 9.046, 20.632], [4.767, 3.83, 22.597], [10.019, 6.321, 20.826], [4.767, 1.388, 22.643], [10.019, 9.049, 20.63], [6.52, 7.793, 22.219], [2.86, 5.929, 17.437], [3.637, 0.889, 14.368], [3.019, 9.044, 20.632], [8.05, 7.914, 16.415], [10.262, 5.994, 17.879], [4.716, -0.087, 18.979], [10.144, 1.205, 17.553], [1.268, 5.204, 21.127], [10.019, 7.791, 22.213], [1.27, 3.83, 22.599], [1.268, 1.387, 22.645], [4.677, 6.563, 16.376], [3.019, 7.792, 22.219], [3.018, 1.07, 20.827], [10.411, 4.003, 11.641], [5.801, 1.129, 13.986], [10.019, 2.537, 22.226], [6.518, 2.536, 22.224], [7.115, 7.77, 14.722], [9.73, 2.879, 18.81], [8.267, 3.829, 22.6], [7.259, 3.694, 16.528], [3.017, 3.794, 20.643], [5.517, 0.772, 16.203], [0.49, 5.077, 14.411], [4.767, -0.046, 21.112], [1.264, 6.642, 22.648], [6.518, 1.071, 20.83], [6.41, 0.761, 18.15], [3.297, 3.007, 18.699], [8.268, 1.387, 22.647], [3.1, 9.367, 18.5], [3.403, 9.294, 16.538], [2.869, 5.806, 15.135], [3.986, 7.514, 18.56], [1.267, 9.082, 22.585], [9.573, 0.575, 14.683], [8.268, -0.043, 21.113], [1.292, 6.99, 17.046], [6.856, 6.298, 17.779], [6.63, 4.126, 18.362], [3.018, 2.536, 22.222], [1.314, 2.544, 18.833], [2.087, 4.592, 14.051], [3.11, 4.582, 12.69], [9.335, 7.799, 18.071], [9.144, 9.619, 16.175], [7.587, 1.591, 14.944], [2.141, 1.534, 13.986], [0.272, 2.57, 12.018], [10.342, 4.011, 17.274], [2.855, 1.334, 17.229], [4.505, 4.039, 13.179], [9.331, 5.5, 14.267], [3.768, 0.407, 16.029], [5.535, 7.404, 17.706], [9.166, 6.172, 12.685], [5.43, 9.045, 10.583], [5.193, 4.858, 14.283], [5.843, 2.233, 11.58], [7.128, 1.609, 12.354], [4.67, 7.467, 13.872]]}, "run_times": ["melt and quench of 2 cells with the learned potential PET-MAD, 64 runs (164 atoms): 3,076 to 6,267 s each on 4 vCPUs (AMD EPYC).", "r²SCAN relaxation, 128 runs (164 atoms): 103 to 547 s each on 16 vCPUs (AMD EPYC, Intel Xeon).", "HSE06 single point, 4 runs (164 atoms): 415 to 1,285 s each on 16 vCPUs (AMD EPYC, Intel Xeon)."]}